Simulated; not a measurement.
{"formula": "Mg3Ni3MnO8", "space_group": "R-3m", "property": "lattice thermal conductivity", "of": {"temperature_K": 600}, "method": {"name": "the phonons' Boltzmann equation with three-phonon, four-phonon and isotope scattering but none by spins, and wave-like tunnelling between branches, on forces from r²SCAN+U", "program": "The DFT code, phono3py 4.13 and FourPhonon 1.3, with our own scripts for the force constants", "known_error": "In our test of r²SCAN near 300 K on 44 crystals that are bonded in three dimensions, it lay typically 13% above single crystals' measured values and 50% above polycrystals', and one in ten was off by a factor of 2. None of those was a metal or a magnet, or held hydrogen."}, "notes": ["The crystal is taken as perfectly ordered, and any mixing of its elements on one kind of site, as in a solid solution, would usually lower the conductivity, and greatly if their masses differ widely.", "The conductivity is a mean over directions, for the perfect lattice as it is at 0 K, whether or not that survives to this temperature.", "The force constants were fitted to the forces in 84 randomly displaced supercells, with Born charges found by perturbation theory with PBEsol+U, on the crystal as relaxed in that, with a U of 3.9 eV on Mn and 6.2 eV on Ni.", "The forces are those of the ferrimagnetic state that was calculated, at 0 K. Heat that the spins carry is left out, and so is their scattering of phonons. That scattering would lower the lattice's part, above all where the spins are disordered. In our test at 300 K, MnF₂, MnO and MnTe, and NiO and Fe₂O₃ with a U, came out at 0.7 to 1.4 times their measured conductivities, but Cr₂O₃ at 3.4 times.", "The strongest bonds set the cubic forces' share, which says little of a loosely held atom.", "The carriers' medians are weighted by the heat that each mode carries, and that of the free path needn't be the product of the other two. These medians follow whichever modes still carry the heat, so more scattering can raise them.", "Branches are counted from the lowest at each wavevector.", "The phonons' mesh has 441 wavevectors, and a listed mode's share of the heat is that of all its equivalent wavevectors together. The modes nearest Γ also stand for the longer waves that the mesh misses, so their shares, and those of the lowest frequencies, depend on the mesh.", "Tunnelling between branches is in the conductivity, and is left out of the shares of the heat and of the medians.", "An element's sites are numbered in the order in which the structure lists them.", "The heat capacity and the diffusivity too are the vibrations' alone.", "Wavevectors q are in the reciprocal axes of the conventional cell.", "The remaining notes are on the crystal's structure and ground state.", "In our tests on oxides, the gap in r²SCAN with a U missed measured ones by 0.5 eV on average, and was about as often too wide as too narrow.", "r²SCAN+U can choose the wrong magnetic order, or give one to a crystal that really has none."], "caution": "The crystal's structure or ground state is in some doubt; see the notes after the results.", "values": {"conductivity_W_per_m_K": 6.2, "conductivity_by_axis_W_per_m_K": {"a": 5.8, "b": 5.8, "c": 7.1}, "isotopically_pure_conductivity_W_per_m_K": 6.3, "conductivity_in_100_nm_grains_W_per_m_K": 4.8, "conductivity_by_axis_within_one_100_nm_grain_W_per_m_K": {"a": 4.6, "b": 4.6, "c": 5.1}, "frequency_below_which_heat_is_carried_in_100_nm_grains_cm-1": {"50%": 117, "90%": 345}, "percent_of_heat_by_the_lowest_three_branches_in_100_nm_grains": 71, "lattice_thermal_diffusivity_mm2_per_s": 1.6, "isochoric_heat_capacity_MJ_per_m3_K": 3.95, "heat_carriers": {"median_free_path_nm": 19, "median_speed_km_per_s": 4.3, "median_lifetime_ps": 4.4, "percent_of_heat_capacity_that_carries_half_the_heat": 0.67}, "frequency_below_which_heat_is_carried_cm-1": {"50%": 94, "90%": 303}, "percent_of_heat_by_frequency_cm-1": {"0 to 50": 7, "50 to 100": 45, "100 to 150": 25, "150 to 200": 6, "200 to 250": 4, "250 to 300": 3, "300 to 350": 3, "350 to 400": 2, "400 to 450": 1, "over 450": 4}, "percent_of_heat_by_branch": {"1": 22, "2": 32, "3": 24, "4": 2, "5": 2, "6": 1, "7 to 45": 16}, "modes_that_carry_the_most_heat": [{"branch": 2, "at": "q = (0, 1/7, 1/3)", "equivalent_wavevectors": 6, "frequency_cm-1": 56, "speed_km_per_s": 4.5, "lifetime_ps": 28, "percent_of_heat": 6.3}, {"branch": 3, "at": "q = (0, 0, 1/3)", "equivalent_wavevectors": 2, "frequency_cm-1": 61, "speed_km_per_s": 7.8, "lifetime_ps": 26, "percent_of_heat": 6.2}, {"branch": 1, "at": "q = (0, 1/7, 1/3)", "equivalent_wavevectors": 6, "frequency_cm-1": 54, "speed_km_per_s": 4.3, "lifetime_ps": 28, "percent_of_heat": 5.7}, {"branch": 3, "at": "q = (1/7, 0, 0)", "equivalent_wavevectors": 6, "frequency_cm-1": 72, "speed_km_per_s": 7.4, "lifetime_ps": 6.9, "percent_of_heat": 5.1}, {"branch": 3, "at": "q = (1/7, 0, 1/3)", "equivalent_wavevectors": 6, "frequency_cm-1": 94, "speed_km_per_s": 7.4, "lifetime_ps": 6.0, "percent_of_heat": 3.6}, {"branch": 2, "at": "q = (1/7, 0, 0)", "equivalent_wavevectors": 6, "frequency_cm-1": 43, "speed_km_per_s": 4.5, "lifetime_ps": 13, "percent_of_heat": 3.5}, {"branch": 2, "at": "q = (1/7, 1/7, 0)", "equivalent_wavevectors": 6, "frequency_cm-1": 75, "speed_km_per_s": 4.5, "lifetime_ps": 13, "percent_of_heat": 2.6}, {"branch": 2, "at": "q = (1/7, 0, 2/3)", "equivalent_wavevectors": 6, "frequency_cm-1": 83, "speed_km_per_s": 4.5, "lifetime_ps": 13, "percent_of_heat": 2.3}], "heat_capacity_weighted_anharmonic_linewidth_percent_of_frequency": 3.0, "cubic_forces_at_classical_thermal_displacements_percent_of_harmonic": 21, "four_phonon_percent_of_heat_carrying_phonons_scattering": 7, "tunnelling_percent_of_conductivity": 12}, "structure": {"cell": {"a": 5.929, "c": 14.354}, "sites": [["Mg", "9d", 0.5, 0, 0.5], ["Ni", "9e", 0.5, 0, 0], ["Mn", "3b", 0, 0, 0.5], ["O", "6c", 0, 0, 0.2487], ["O", "18h", 0.1525, 0.8475, 0.576]], "relaxed_in": "r²SCAN+U (U = 2.4 eV on Ni and 1.7 eV on Mn)", "starting_structure": "a calculated one from the Materials Project"}, "ground_state": {"method": "r²SCAN+U", "program": "dft", "energy_above_hull_meV_per_atom": 7, "magnetic_order": "ferrimagnetic"}, "notes_on_the_results": {"notes": ["The conductivity would be 8% higher without four-phonon scattering, and unchanged in the relaxation-time approximation.", "Our own correction for the longest sound waves, which phono3py's mesh samples poorly, gives 13% of the conductivity.", "The grains' walls are taken to scatter every phonon. The conductivity in grains includes 0.77 W/(m K) of tunnelling, which was calculated again with the walls' scattering added to the modes' widths. The values by axis within one grain include tunnelling.", "Tunnelling isn't calculated again for the mean values without four-phonon scattering and with one isotope of each element, but is held at 0.77 W/(m K).", "By the fitted force constants, the lowest optical mode at Γ is 163 cm⁻¹, moving the atoms mostly perpendicular to c, with 97% of its kinetic energy on Ni; and the lowest mode of the waves that double the cell, at q = (1/2, 0, 1/2), is 122 cm⁻¹, moving the atoms mostly perpendicular to c, with 61% of its kinetic energy on Ni, 21% on O (17% on O2) and 13% on Mn. A mode can be low because its atoms are heavy, so these shares needn't show which atom is held most loosely.", "A separate calculation of its harmonic spectrum, by frozen waves, found no imaginary mode at its own wavevectors.", "The remaining notes are on the crystal's structure and ground state.", "In rougher runs, whose k-points may differ, another magnetic order lies only 1.6 meV per Ni or Mn atom above the one that is given, and has a gap in r²SCAN+U that is about 0.3 eV wider."]}, "run_times": {"this_property": ["Drawing of randomly displaced supercells: 2 s on 4 vCPUs (AMD EPYC).", "r²SCAN+U single point, 82 runs (spin-polarised): from 11 s (60 atoms, 4 k-points) to 38 s (75 atoms, 9 k-points) on 16 vCPUs (AMD EPYC), summing to 31 min.", "r²SCAN+U single point, 6 runs (45 atoms, 6 k-points, spin-polarised): 24 to 32 s each on 4 vCPUs (AMD EPYC), summing to 2.9 min.", "PBEsol+U single point, 2 runs (15 atoms, spin-polarised): 12 s (4×4×4 k-mesh) and 21 s (7×7×7 k-mesh) on 4 vCPUs (AMD EPYC).", "PBEsol+U relaxation (15 atoms, 4×4×4 k-mesh, spin-polarised, 5 steps): 16 s on 4 vCPUs (AMD EPYC).", "PBEsol+U single point with band energies (15 atoms, 7×7×7 k-mesh, bands at 61 k-points, spin-polarised): 12 s on 16 vCPUs (AMD EPYC).", "PBEsol+U single point with band energies, 2 runs (15 atoms, 7×7×7 k-mesh, spin-polarised): 22 s (bands at 15 k-points) and 24 s (bands at 21 k-points) on 4 vCPUs (AMD EPYC).", "PBEsol+U DFPT permittivity and Born charges with their ground state (15 atoms, 5×5×5 k-mesh, further k-points of its own for the field's response, spin-polarised): 43 s on 16 vCPUs (AMD EPYC).", "phono3py and FourPhonon, phonon Boltzmann transport with three-phonon scattering and randomly sampled four-phonon processes, after a fit of force constants to given forces (15 atoms, 441 three-phonon q-points): 3.6 min on 16 vCPUs (AMD EPYC).", "Together these used 9.6 vCPU-hours."]}}